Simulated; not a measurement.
{"formula": "TaNb2Rh", "space_group": "P4_2/mmc", "property": "electric field gradients and quadrupole couplings", "method": {"name": "r²SCAN", "program": "dft", "known_error": "In our tests on 74 crystals, 83 quadrupole couplings of various elements lay typically 10% from the measured ones, and within 25% four times in five, though small ones can be far off."}, "notes": ["The gradients are for atoms at rest. Vzz is the tensor's principal value of largest size. A coupling is the size of eQVzz/h, for the isotope's tabulated quadrupole moment Q (Stone, IAEA, INDC(NDS)-0833, 2021).", "Spin–orbit coupling is left out, which can move the gradients at and beside Ta. In our tests it moved some heavy elements' by next to nothing, and Bi's in Bi₂Se₃ by over half."], "caution": "Some of these results are doubtful; see the notes after them.", "structure": {"cell": {"a": 5.126, "c": 5.183}, "sites": [["Ta", "2e", 0, 0, 0.25], ["Nb", "4k", 0.2492, 0.5, 0.5], ["Rh", "2c", 0, 0.5, 0]], "relaxed_in": "r²SCAN", "starting_structure": "a calculated one from the Open Quantum Materials Database"}, "values": {"sites": {"Ta": {"Vzz_1e21_V_per_m2": 15.3, "asymmetry": 0.0, "isotope": "181Ta", "quadrupole_coupling_size_MHz": 1170, "highest_NQR_line_MHz": 251}, "Nb": {"Vzz_1e21_V_per_m2": 10.4, "asymmetry": 0.24, "Vzz_axis": "at right angles to c (towards a neighbouring Nb)", "isotope": "93Nb", "quadrupole_coupling_size_MHz": 80.4, "highest_NQR_line_MHz": 13.3}, "Rh": {"Vzz_1e21_V_per_m2": -1.61, "asymmetry": 0.19}}}, "ground_state": {"method": "r²SCAN", "program": "dft", "energy_above_hull_meV_per_atom": 0, "magnetic_order": "none"}, "notes_on_the_results": {"notes": ["By Löwdin's projections, Nb's d orbitals hold 4.31 electrons, and dxy + dx²−y² − (dxz + dyz)/2 − dz² is −0.39, with z along the axis of Vzz. These counts move charge from anions to cations, so they compare only between sites with like neighbours, and to about 0.03 electron. A positive imbalance makes Vzz more positive, but uneven p orbitals, which aren't counted, often outweigh it.", "At Ta and Rh, a coarser mesh of k-points may change the gradient by up to a quarter, or by 0.04 × 10²¹ V/m² where it is small."]}, "run_times": {"this_property": ["r²SCAN single point with electric field gradients (8 atoms, 2,816 k-points): 14 s on 16 vCPUs (AMD EPYC).", "r²SCAN single point with electric field gradients (8 atoms, 1,296 k-points): 21 s on 4 vCPUs (AMD EPYC).", "r²SCAN single point (8 atoms, 640 k-points): 15 s on 4 vCPUs (AMD EPYC).", "Together these used 6.1 vCPU-minutes."]}}